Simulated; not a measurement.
{"formula": "Sr4Cu2WMoO12", "space_group": "P4/m", "property": "refractive index and optical absorption", "method": {"name": "r²SCAN by independent particles, moved to HSE06's gap, without excitons, local fields, phonons or spin–orbit coupling", "program": "dft", "known_error": "We have no test on magnets, and in our tests on 54 other crystals with direct gaps over 1.2 eV, it missed the refractive index measured below the gap by 3% on average."}, "notes": ["The onsets share the error of HSE06's gap. In our tests on nine magnetic oxides of copper, HSE06's gap was always wider than the measured one, by 1.4 eV on average.", "The remaining notes are on the crystal's structure and ground state.", "r²SCAN can choose the wrong magnetic order, or give one to a crystal that really has none."], "caution": "Some of these results are doubtful; see the notes after them.", "values": {"refractive_index_at_long_wavelengths": 2.18, "electronic_permittivity": 4.74, "refractive_index_at_589_nm": 2.26, "refractive_index_at_589_nm_by_polarisation": {"across c": 2.33, "along c": 2.1}, "birefringence_at_long_wavelengths": 0.186, "birefringence_at_589_nm": 0.239, "abbe_number": 19, "onset_of_direct_absorption_at_1_per_μm_eV": 3.52, "onset_above_band_gap_eV": 0.4, "onset_of_direct_absorption_at_10_per_μm_eV": 3.92, "direct_absorption_at_589_nm_per_μm": 0, "efficiency_of_an_ideal_solar_cell_0.5_μm_thick_by_direct_absorption_percent": 1.5}, "structure": {"cell": {"a": 5.384, "c": 8.533}, "sites": [["Sr", "4i", 0, 0.5, 0.2489], ["Cu", "1a", 0, 0, 0], ["Cu", "1d", 0.5, 0.5, 0.5], ["W", "1b", 0, 0, 0.5], ["Mo", "1c", 0.5, 0.5, 0], ["O", "2g", 0, 0, 0.275], ["O", "2h", 0.5, 0.5, 0.2244], ["O", "4j", 0.207, 0.2984, 0], ["O", "4k", 0.1999, 0.7058, 0.5]], "relaxed_in": "r²SCAN", "starting_structure": "a calculated one from the Alexandria database"}, "ground_state": {"method": "r²SCAN", "program": "dft", "energy_above_hull_meV_per_atom": 34, "magnetic_order": "antiferromagnetic"}, "notes_on_the_results": {"notes": ["Every transition is moved up by 2.26 eV, which makes the least direct gap 3.18 eV, as in HSE06. The band gap in HSE06 is 3.13 eV, and without phonons nothing is absorbed between the two. The calculated cell, of 40 atoms, is nearly 4 copies of a smaller one, whose bands it folds together, so the least direct gap here may be an indirect gap of that smaller cell.", "The transition across r²SCAN's least direct gap is forbidden or nearly so: its Kane energy 2|p|²/m is under 0.01 eV. The first transition at that point whose mean Kane energy is 1 eV or more lies 0.74 eV higher.", "Direct absorption that is under 1 per μm, but can still matter in a thick piece, begins at the least direct gap of 3.18 eV.", "Some polarisation reaches 1 per μm at 3.31 eV, and at 3.99 eV all of them do, a spread of 0.67 eV. By axis, it is first reached at 3.42 eV across c and 3.99 eV along c. In between, the strongest absorption falls back to 1.2 per μm, at 3.56 eV.", "Up to 10 eV, the mean ε₂, smoothed by 0.1 eV, has peaks of 4.9 at 4.2 eV, 2.6 at 4.9 eV, 7.1 at 6.7 eV and 4.9 at 7.6 eV.", "Sunlight (AM1.5G) offers 1.3 mA/cm² above the band gap of 3.13 eV, of which a film 500 nm thick on a mirror, with no reflection at its front, absorbs 0.6 by direct transitions. With only the radiative loss of a perfect absorber with that gap, a film's efficiency would be 1.5%. That is as uncertain as the absorption near the edge.", "The shift exceeds the gap that it corrects, so the strength of the absorption near the edge is uncertain. Where that absorption is strong, the index is uncertain too, even at long wavelengths. In a magnet one shift for all transitions is crude, and those within an ion's own shell, which colour many such crystals, are missing. If p, d or f levels of W form a band edge, spin–orbit coupling mixes them, which can brighten a weak or forbidden transition, though not one that parity forbids, and can shrink the spread between polarisations.", "The order of its spins splits polarisations that the given structure makes alike, so the spread of the onsets is unsure, and the birefringence may owe something to that order.", "The remaining notes are on the crystal's structure and ground state.", "Without a U, the gap in r²SCAN of a compound with moments on an open d shell can be several times too narrow."]}, "run_times": {"this_property": ["HSE06 single point with band energies (40 atoms, 16 k-points, bands at 6 k-points, spin-polarised): 2.3 min on 32 vCPUs (AMD EPYC).", "r²SCAN single point with independent-particle optics (40 atoms, 96 k-points, 349 bands, k·p interpolation between the k-points, spin-polarised): 6.0 min on 16 vCPUs (AMD EPYC).", "r²SCAN single point with independent-particle optics (40 atoms, 96 k-points, 1 k-point for the optics, 110 empty bands, spin-polarised): 4.4 min on 16 vCPUs (AMD EPYC).", "Together these used 4.0 vCPU-hours."]}}